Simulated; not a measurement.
{"formula": "InSbSe3", "space_group": "Pnma", "property": "surface energy and band edges", "of": {"face": "(1 0 3)", "termination": "Se, with Sb at 0.11 Å, Se at 2.17 Å, 2 Se at 2.39 Å, Se at 2.57 Å, InSe at 2.72 Å and Sb at 3.70 Å beneath it as cut"}, "method": {"name": "r²SCAN+rVV10 on a slab, with HSE06 for the band edges that are marked so", "program": "dft", "known_error": "In our tests on ten faces, ionisation energies were on average 0.4 eV off in HSE06 and 0.8 in r²SCAN, and up to 1.1 and 1.7 too low (MgO), and seven faces' affinities 0.3 and 0.4 eV off on average, and up to 0.9 and 1.2; the surface energy is untested."}, "notes": ["The band edges are the crystal's own, and leave out the face's states in the gap.", "Layers, chains or molecules can stay where the learned potential left them, with forces under the limit, so the outer atoms' moves are unsure.", "The cut isn't flat, but goes round some atoms.", "The cut breaks only long contacts, 10.8 Sb–Se (3.19 to 3.32 Å) per nm², for the two new faces together.", "The slab is bare and stoichiometric. A learned potential (PET-OMat) chose its cut and starting positions, from which r²SCAN+rVV10 relaxed it, with its middle held. A reconstruction may have been missed.", "The values leave out spin–orbit coupling.", "The remaining notes are on the crystal's structure and ground state.", "The gap in r²SCAN+rVV10 is typically 20 to 30% too narrow, by our tests."], "structure": {"cell": {"a": 9.744, "b": 4, "c": 13.904}, "sites": [["In", "4c", 0.1481, 0.25, 0.0454], ["Sb", "4c", 0.0288, 0.25, 0.6429], ["Se", "4c", 0.0048, 0.25, 0.8811], ["Se", "4c", 0.161, 0.25, 0.4771], ["Se", "4c", 0.3065, 0.25, 0.2069]], "relaxed_in": "r²SCAN+rVV10", "starting_structure": "a calculated one from the Materials Project", "slab": {"atoms": 100, "thickness_A": 20.9, "surface_cell": {"a": 4.0, "b": 32.37, "gamma": 90.0}}}, "values": {"surface_energy_J_per_m2": 0.3, "ionisation_energy_eV": 5.48, "electron_affinity_eV": 4.21, "ionisation_energy_hse06_eV": 5.66, "electron_affinity_hse06_eV": 4.03, "gap_at_face_eV": 0.55, "filled_surface_states_above_valence_top_eV": 0.11, "empty_surface_states_below_conduction_bottom_eV": 0.6, "tensile_surface_stress_averaged_over_directions_N_per_m": 0.4, "outer_atoms_move_out_from_slab_middle_A": {"Se": 0.39}}, "ground_state": {"method": "r²SCAN+rVV10", "program": "dft", "energy_above_hull_meV_per_atom": 0, "magnetic_order": "none"}, "notes_on_the_results": {"notes": ["Another cut of this face gives 0.35 J/m²."]}, "run_times": {"this_property": ["The learned potential PET-OMat, first guess at the structure, which DFT may not use (20 atoms): 14 s on 4 vCPUs (AMD EPYC).", "The learned potential PET-OMat, screening and relaxations of candidate slabs, 3 runs (at most 128 atoms): from 1.8 min (1 face) to 5.9 min (13 faces) on 16 vCPUs (AMD EPYC), summing to 9.9 min.", "r²SCAN+rVV10 relaxation in a fixed cell (20 atoms, 8 k-points, cell with vacuum, 9 steps): 2.3 min on 4 vCPUs (Intel Xeon Platinum 8124M).", "r²SCAN+rVV10 relaxation in a fixed cell, 7 runs (cell with vacuum): from 46 s (40 atoms, 8 k-points, 6 steps) to 4.1 min (100 atoms, 6 k-points, 8 steps) on 16 vCPUs, summing to 13 min.", "r²SCAN+rVV10 single point, 4 runs (20 atoms): from 13 s (6 k-points, cell with vacuum) to 19 s (30 k-points) on 4 vCPUs, summing to 62 s.", "r²SCAN+rVV10 single point, 12 runs: from 16 s (20 atoms, 63 k-points) to 2.8 min (100 atoms, 7 k-points, cell with vacuum) on 16 vCPUs (Intel Xeon), summing to 11 min.", "r²SCAN+rVV10 single point with band energies, 4 runs (cell with vacuum): from 75 s (60 atoms, 14 k-points, bands at 15 k-points) to 5.3 min (100 atoms, 7 k-points, bands at 15 k-points) on 16 vCPUs, summing to 11 min.", "r²SCAN+rVV10 single point with band energies, 2 runs (20 atoms, bands at 1 k-point): 23 s (20 k-points) and 33 s (32 k-points) on 4 vCPUs (Intel Xeon).", "HSE06 single point with band energies (20 atoms, 32 k-points, bands at 6 k-points): 43 s on 32 vCPUs (AMD EPYC).", "HSE06 single point, 4 runs (cell with vacuum): from 34 s (20 atoms, 6 k-points) to 11 min (60 atoms, 4 k-points) on 16 vCPUs, summing to 22 min.", "Together these used 19 vCPU-hours.", "These runs were for 4 cuts of its faces together."]}}